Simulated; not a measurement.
{"formula": "CdSn5Br12", "space_group": "C2/m", "property": "orbital make-up of the electronic states", "method": {"name": "r²SCAN+rVV10, with Löwdin's projections of the states", "program": "our DFT code", "known_error": "In our tests on 61 crystals, our DFT code and VASP agreed within 0.05 eV on a centre and 1 point on a share nine times in ten, but another choice of orbitals often changes a share by 10 to 60% of itself, and typically moves a centre by 0.1 eV, or by 0.3 for an early metal's d and 0.7 for a metal's p."}, "notes": ["Our DFT code projects the states on free atoms' orbitals, made orthogonal by Löwdin's method, and our own script averages over energy, so counts and shares are approximate.", "A shell's centre is the mean energy of the middle 80% of its filled states, over all its element's atoms, and its marks are the means around their 10% and 90% points. Its count includes its share of the bonds, so a formally empty shell has one too.", "In our tests against measurement (in arXiv:1505.05245 and arXiv:2007.11150), r²SCAN put the d states of Zn and Cd 1.6 to 3.2 eV too high.", "Energies are from the valence-band top, and states are counted down to −17 eV. A shell may have gaps between its marks, so its centre is a mean and needn't be a level. Weight in a distant band can pull a mark far out, and the centre too.", "The shares of the highest filled and the lowest empty state are means over any states that are degenerate with them. Those within 0.3 eV can differ, since a flatter band nearby can outweigh that state.", "The rest of the states lies in shells that aren't named, such as most elements' outer s, or in no orbital, as between the atoms. Most metals' empty p shells aren't projected on, so their neighbours' counts and shares take in part of that weight.", "These states are calculated without spin–orbit coupling, which would split Br 4p and Sn 5p.", "The remaining notes are on the crystal's structure and ground state.", "The gap of a halide in r²SCAN+rVV10 is typically 25 to 35% too narrow, by our tests."], "values": {"filled_shells": {"Cd 4d": {"electrons_per_atom": 10.0, "centre_eV": -7.99, "lower_mark_eV": -8.1, "upper_mark_eV": -7.9}, "Sn 5s": {"electrons_per_atom": 2.0, "centre_eV": -4.91, "lower_mark_eV": -6.9, "upper_mark_eV": -0.2}, "Sn 5p": {"electrons_per_atom": 1.4, "centre_eV": null, "lower_mark_eV": null, "upper_mark_eV": -2.3}, "Br 4p": {"electrons_per_atom": 5.4, "centre_eV": -2.36, "lower_mark_eV": -4.2, "upper_mark_eV": -0.8}}, "shares_within_0.3_eV_of_the_valence_band_top_percent": {"Br 4p": 70, "Sn 5s": 28, "Sn 5p": 1, "the rest": 1}, "shares_within_0.3_eV_of_the_conduction_band_bottom_percent": {"Sn 5p": 80, "Br 4p": 6, "the rest": 14}, "shares_of_the_highest_filled_state_percent": {"Br 4p": 71, "Sn 5s": 27, "the rest": 1}, "shares_of_the_lowest_empty_state_percent": {"Sn 5p": 80, "Br 4p": 4, "the rest": 15}}, "structure": {"cell": {"a": 7.374, "b": 12.772, "c": 12.827, "beta": 101.04}, "sites": [["Cd", "2a", 0, 0, 0], ["Sn", "2d", 0, 0.5, 0.5], ["Sn", "4g", 0, 0.3333, 0], ["Sn", "4h", 0, 0.1673, 0.5], ["Br", "4i", 0.121, 0, 0.3672], ["Br", "4i", 0.2699, 0, 0.8737], ["Br", "8j", 0.1983, 0.1562, 0.1265], ["Br", "8j", 0.1221, 0.3341, 0.364]], "relaxed_in": "r²SCAN+rVV10", "starting_structure": "a calculated one from the Alexandria database"}, "ground_state": {"method": "r²SCAN+rVV10", "program": "our DFT code", "energy_above_hull_meV_per_atom": 48, "magnetic_order": "none"}, "notes_on_the_results": {"notes": ["Part of Sn 5p lies far down, among the s bands, which pull its lower mark down to −14.3 eV, and can pull its centre too, which comes out at −4.24 eV, so neither is given as a value."]}, "run_times": {"this_property": ["Our DFT code, r²SCAN+rVV10 single point with density of states (18 atoms, 48 k-points, 405-point k-mesh for the density of states): 54 s on 16 vCPUs (Intel Xeon)."]}}